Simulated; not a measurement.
{"formula": "RuAsSe", "space_group": "P2_1", "property": "point defect", "of": {"defect": "P on Se's site", "site": ["Se", "2a", 0.1603, 0.3748, 0.5672]}, "method": {"name": "r²SCAN supercell at one k-point, searched from several starting structures in PBEsol, corrected for its size, and set against HSE06's band edges", "program": "VASP 6.6.1, with our DFT code for the band edges and the permittivity, and pydefect 0.10.1 for the correction", "known_error": "Twenty-four acceptors' levels were 0.26 eV from measured ones on average, and mostly too deep; formation energies were 0.5 eV off for Schottky and Frenkel pairs, nearly all in halides, and a like calculation of neutral oxygen vacancies was 0.8 eV off."}, "notes": ["Charges from +1 to −1 were calculated, in a supercell of 72 atoms whose images lie 11.5 Å apart. There, at one mean-value k-point, away from Γ, VASP relaxed nine defect structures with PBEsol, and then, with r²SCAN, the best at each charge that the defect held. A relaxation stops, often at its first step in the second functional, once it is predicted to gain under 4 meV more in the first or 8 meV in the second, and that gain is counted. One that runs out of steps may have up to 50 meV left. The size correction (after Kumagai and Oba) uses a static permittivity of 23 to 26 by axis. Of two sites it is on the one that is lowest at a charge of −1, by 0.27 eV in PBEsol. Its other charges were started only there, and on another site its levels may differ.", "This method can miss carriers that trap themselves on low-spin Co in its oxides, so it may miss one on Ru here, and a shallow level may in truth be deep.", "Only the nearest neighbours are listed, so longer bonds may be left out."], "values": {"host_band_gap_eV": 1.69, "stable_charges": [0, -1], "transition_levels": [{"charges": "0/-1", "above_valence_band_eV": 0.02, "below_conduction_band_eV": 1.67, "kind": "shallow acceptor"}], "formation_energy_with_fermi_level_at_valence_band_top_eV": {"0": 1.21, "-1": 1.23}, "formation_energy_with_fermi_level_in_mid_gap_eV": 0.38, "growth_for_these_energies": {"favours_the_defect": "most", "chemical_potentials_from_elements_at_0_K_eV": {"P": -0.58, "Se": -0.21}, "in_equilibrium_with": ["solid RuAs₂ from the Materials Project", "solid RuPSe from our own calculations"]}}, "structure": {"cell": {"a": 6.12, "b": 6.09, "c": 6.201, "beta": 112.98}, "sites": [["Ru", "2a", 0.2243, 0, 0.4571], ["Ru", "2a", 0.2247, 0.4985, 0.9591], ["As", "2a", 0.1553, 0.1397, 0.0737], ["As", "2a", 0.3501, 0.6332, 0.3758], ["Se", "2a", 0.1603, 0.3748, 0.5672], ["Se", "2a", 0.3461, 0.8808, 0.8799]], "relaxed_in": "r²SCAN", "starting_structure": "a calculated one from the Open Quantum Materials Database"}, "ground_state": {"method": "r²SCAN", "program": "our DFT code", "energy_above_hull_meV_per_atom": 33, "magnetic_order": "none"}, "notes_on_the_results": {"notes": ["Aligned by the mean electrostatic potential, HSE06's valence-band top lies 0.40 eV below r²SCAN's, and its conduction-band bottom 0.24 eV above r²SCAN's, whose gap is 1.04 eV with the supercell's settings. Unless it is said below, a deep level stays put while those edges move, so its depth changes by that edge's shift.", "The level (0/−1) is shallow: no deeper state of its hole was found by a search that began in PBEsol, and a hydrogen-like model with a calculated band mass of 0.91 free-electron masses binds it by roughly 0.021 eV.", "At a charge of −1, it has 3 Ru at 2.36 to 2.38 Å and 1 As at 2.41 Å, where Se had 3 Ru at 2.42 to 2.46 Å and 1 As at 2.51 Å.", "With the Fermi level less than 0.46 eV below the conduction-band bottom its energy is below zero, so it would form until it had pushed the Fermi level back.", "The remaining notes are on the crystal's structure and ground state.", "The crystal lies 33 meV per atom above another structure of this formula, one from our own calculations in space group P2_1/c.", "At its size, the gap in r²SCAN is typically 20 to 40% too narrow, by our tests, and can be under half the real one."]}, "run_times": {"this_property": ["Our DFT code, r²SCAN single point (12 atoms, 48 k-points): 19 s on 4 vCPUs (Intel Xeon).", "Our DFT code, HSE06 single point with band energies (12 atoms, 72 k-points, bands at 6 k-points): 4.7 min on 16 vCPUs (Intel Xeon).", "Our DFT code, r²SCAN single point with band energies (12 atoms, 96 k-points, bands at 4 k-points): 29 s on 4 vCPUs (Intel Xeon).", "Our DFT code, r²SCAN DFPT Γ-point phonons, permittivity and Born charges with their ground state (12 atoms, 5×5×5 k-mesh, further k-points of its own for the field's response): 3.1 min on 16 vCPUs (Intel Xeon).", "pydefect, finite-size charge corrections, 8 runs: 2 to 3 s each on 4 vCPUs, summing to 19 s.", "Its runs, timed or not, include those on the perfect crystal, and any on an element, but not those behind its hull of competing phases."]}}